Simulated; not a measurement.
{"formula": "LaGaO3", "space_group": "I4/mcm", "property": "band gap", "method": {"name": "HSE06, without phonons or spin–orbit coupling, but for the values that name the coupling", "program": "dft"}, "notes": ["Coordinates of k are in the reciprocal axes of the conventional cell."], "values": {"band_gap_eV": 4.87, "gap_type": "indirect", "valence_top_at": "zone-boundary point k = (0, 0, 1)", "conduction_bottom_at": "Γ", "least_direct_gap_eV": 5.05, "least_direct_gap_at": "Γ", "band_gap_with_spin_orbit_eV": 4.87}, "measured": ["Measured on LaGaO3 (orthorhombic perovskite, Pnma): band gap 4.4 eV.", "Measured on LaGaO3 (Pnma): band gap 4.4 eV."], "structure": {"cell": {"a": 5.471, "c": 7.847}, "sites": [["La", "4b", 0, 0.5, 0.25], ["Ga", "4c", 0, 0, 0], ["O", "4a", 0, 0, 0.25], ["O", "8h", 0.1996, 0.6996, 0]], "relaxed_in": "r²SCAN", "starting_structure": "a calculated one from the Open Quantum Materials Database"}, "ground_state": {"method": "r²SCAN", "program": "dft", "energy_above_hull_meV_per_atom": 6, "band_gap_eV": 3.98, "magnetic_order": "none"}, "notes_on_the_results": {"notes": ["Spin–orbit coupling doesn't change the gap in r²SCAN on this structure, and so is taken not to change HSE06's.", "The remaining notes are on the crystal's structure and ground state.", "The crystal lies 6 meV per atom above another structure of this formula, a measured one (COD 1526869) in space group Pnma."], "on_the_method": {"known_error": "In our tests on crystals other than halides to which it gave 4 to 6 eV, HSE06 missed 14 measured band gaps by 0.4 eV on average, nearly always too narrow, and 28 edges of absorption by as much, either way."}}, "run_times": {"this_property": ["HSE06 single point with band energies (10 atoms, 75 k-points, bands at 4 k-points): 16 s on 16 vCPUs (AMD EPYC).", "r²SCAN+SOC single point with band energies (10 atoms, 75 k-points, with a search for the band edges over many further k-points): 16 s on 16 vCPUs (AMD EPYC).", "Together these used 8.5 vCPU-minutes.", "Of these, the runs added for a study of the band edges with spin–orbit coupling (methods run: r²SCAN+SOC) used 4.3 vCPU-minutes.", "A calculation may also rest on runs that weren't added for it."]}}